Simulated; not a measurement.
{"fragment": "Ru(acac)3", "formula": "RuC15H21O6", "covered_by": "O*, 8 in the cell, or 5.0 a nm²", "abbreviations": {"acac": "acetylacetonate, C5H7O2"}, "face": "Ru(0001)", "about": "Part of a network of reactions for the thermal atomic layer deposition of Ru on itself. The slab was cut from the crystal at rev-vdW-DF2's lattice (a = 2.711, c = 4.276 Å), and is 6.4 Å thick, with its lowest 50% of atoms held. In rev-vdW-DF2's tests of this slab with Cl, CO and an adatom, a finer k-mesh than the energies' moved an energy of adsorption by up to 0.01 eV (0.5%), a wider cell (where the site was the same) by 0.01 eV (0.6%), and more held layers by 0.07 eV (3.3%), where the percentages are of those energies' mean size.", "method": "Plane-wave PAW DFT in our DFT code. rev-vdW-DF2 made the structures and vibrations, from starts that learned potentials proposed, and r²SCAN+rVV10, optB88-vdW and RPBE are single points on those structures. optB88-vdW is close kin to rev-vdW-DF2, so their agreement shows little. RPBE has no dispersion, so it binds large fragments too weakly, to the slab and to each other. A star marks what is adsorbed. Energies are electronic, with no zero-point energy unless they say so. PET-MAD ran with D3 dispersion. The slab is Ru100, with its lowest 50 atoms held, in a cell of 1.59 nm² by 30 Å, with a dipole correction. Its k-mesh is 2×2 shifted for structures and 3×3 shifted for energies, which are extrapolated from a Gaussian smearing of 0.2 eV. Each energy had a search for lower electronic states. rev-vdW-DF2's also tested for a magnet, and the other methods have spin only where it found one. In a bond or a structure the slab's atoms are marked (s) and the layer's (l), and z is from the slab's highest atom under the layer alone. Atoms count as bonded within 1.22 times the sum of their covalent radii plus 0.1 Å, and hollows of different stacking aren't told apart. Wavenumbers are with the slab held still, so by the reduced mass the stretch of a bond to one of its atoms is too low, by up to about half where that atom is much the lighter. The layer is held still too, so the stretch of a heavy atom's bond to one of its light atoms can be several times too low. The layer's copies are spectators, and whatever the equation names is added to them. Every structure has that same count, which stay whole on the slab but are arranged anew, and its energy is taken against the layer alone, as its own search arranged it, which needn't be the lowest way. What is added can squeeze the spectators into the rest of a small cell, which can cost more than on a wide face at this coverage. Only a metal atom that is added, bare or in a complex, may bond to spectators, and not if one of its ligands is their like. Any other bond to one counts as another species, and so as another step. Whether such a layer would form, or last at a process's temperature, isn't tested here.", "the_layer_alone_in_rev-vdW-DF2": {"copies_by_their_bonds": {"O to 3 Ru": 8}}, "known_errors": ["Against 9 binding energies of H, O and small molecules on Ru, Rh and Ir, derived from measurements, the mean absolute error was 0.33 eV (29% of the mean size) in rev-vdW-DF2, 0.49 (43%) in r²SCAN+rVV10, 0.33 (29%) in optB88-vdW and 0.29 (25%) in RPBE. In rev-vdW-DF2, all of them were too strong. RPBE's error is mostly that of NH₃ and two alkanes, which it binds too weakly or not at all. In rev-vdW-DF2, 7 differences between them of over 0.2 eV (0.61 on average) were 25% off, and 100% had the right sign. So rev-vdW-DF2 missed our pass mark (0.2 eV and 25%, with differences under 50% off and 85% right in sign). Trends between faces are barely tested. No measured case had a halogen, a precursor or a large ligand, or was on Mo or a compound.", "In all 26 whole reactions that were checked against tabulated enthalpies (of metal halides, carbonyls and RuO₄), all four methods put the way from the gaseous precursor to the film too far uphill, by a mean 1.6 to 1.9 eV a molecule (47% to 57% of the mean size). Their spread doesn't show this error, and how it's shared among the steps is unknown.", "That check is of clean faces. Among spectators only two values were checked, water's binding among O on Ru and CO's barrier to burning among O on Rh (with 0.44 of a layer, against the measured 0.5), and the mean absolute error was 0.18 eV (20% of the mean size) in rev-vdW-DF2, 0.33 (37%) in r²SCAN+rVV10, 0.18 (21%) in optB88-vdW and 0.27 (30%) in RPBE. These are too few for a pass.", "A lower arrangement may exist. A fragment that is no step's reactant has seldom had such a start.", "Of 161 random states and tops on covered faces, a search twice as long from another seed found one lower by over 0.1 eV for 29 (18%), by 1.12 eV at most, and only a higher one for 25. It found one for 1 of the 2 that had none.", "In 14 random cases with no spin in the narrower cells, VASP's r²SCAN+rVV10 gave the saddles' heights over their two ends within 0.008 eV of this program's on average (1.0% of their mean size), and 0.04 eV at worst."], "search": "The learned potential PET-MAD relaxed 56 starts, and then 32 changes to the lowest. The starts brought the free molecule down onto the layer or into a hole in it, or took its poses from the clean face, so a lower form may lie behind a barrier. Another learned potential relaxed the lowest again. DFT relaxed 7 of the proposed structures. The given state is from one that was taken from the path of a step.", "reaction": "Ru(acac)3(g) → Ru(acac)3*", "its_energy_eV": {"covered": {"rev-vdW-DF2": -2.61, "r²SCAN+rVV10": -3.4, "optB88-vdW": -2.53, "RPBE": 1.99, "range": "5.39 eV, 205% of their mean size (0.87 eV without RPBE)", "signs": "differ, but only by RPBE's"}, "clean": {"rev-vdW-DF2": -3.3, "r²SCAN+rVV10": -3.88, "optB88-vdW": -3.23, "RPBE": 1.01}}, "rise_from_the_clean_face_eV": {"rev-vdW-DF2": 0.68, "r²SCAN+rVV10": 0.48, "optB88-vdW": 0.7, "RPBE": 0.98, "range": "0.50 eV, 70% of their mean size (0.22 eV without RPBE)", "signs": "agree"}, "in_rev-vdW-DF2": {"bonded": "H to 1 Ru (×2); C to 1 Ru (×5); O to 1 Ru (×3)", "bonded_on_the_clean_face": "Ru to 1 Ru; C to 1 Ru (×5); O to 1 Ru (×3)", "bonds_to_the_slab_Å": {"H4–Ru(s)": [2.01], "C6–Ru(s)": [2.45], "O7–Ru(s)": [2.1], "C8–Ru(s)": [2.17], "C11–Ru(s)": [2.53], "H14–Ru(s)": [1.9], "O15–Ru(s)": [2.14], "C34–Ru(s)": [2.22], "O35–Ru(s)": [2.01], "C36–Ru(s)": [2.26]}, "own_bonds_Å": {"C2–H4": 1.14, "C2–C6": 1.5, "Ru1–O7": 2.04, "C6–O7": 1.37, "C6–C8": 1.44, "C8–C10": 1.44, "C10–C11": 1.5, "C11–H14": 1.16, "Ru1–O15": 2.09, "C10–O15": 1.36, "C16–C20": 1.5, "Ru1–O21": 1.99, "C20–O21": 1.28, "C20–C22": 1.41, "C22–C24": 1.4, "C24–C25": 1.5, "Ru1–O29": 2.01, "C24–O29": 1.29, "C30–C34": 1.52, "Ru1–O35": 2.04, "C34–O35": 1.42, "C34–C36": 1.5, "C36–C38": 1.45, "C38–C39": 1.5, "Ru1–O43": 2.04, "C38–O43": 1.27}, "bader_charge_e": -0.73, "bader_charges_e": {"Ru1": 1.51, "C2": -0.02, "C6": 0.48, "O7": -1.04, "C8": -0.09, "C10": 0.51, "C11": -0.04, "O15": -1.03, "C16": 0.02, "C20": 0.74, "O21": -1.06, "C22": -0.06, "C24": 0.71, "C25": 0.02, "O29": -1.07, "C30": 0.04, "C34": 0.35, "O35": -0.98, "C36": -0.16, "C38": 0.78, "C39": 0.01, "O43": -1.07}, "work_function_eV": {"the_layer_alone": 5.69, "with_it": 4.19}, "moment_of_the_cell_μB": 0.68, "wavenumbers_cm-1": "33 50 55 66 76 79 86 91 100 103 118 130 164 172 174 190 201 201 212 225 227 239 244 254 259 262 267 271 287 294 315 318 327 364 378 395 423 435 439 454 459 477 506 535 544 555 567 597 615 626 637 642 675 683 769 788 800 803 846 861 908 926 934 936 938 963 990 995 1001 1005 1009 1014 1017 1019 1021 1049 1090 1141 1174 1177 1181 1206 1237 1262 1308 1317 1324 1342 1345 1347 1350 1372 1380 1384 1408 1412 1414 1418 1420 1420 1423 1426 1439 1464 1466 1496 1515 1517 2227 2485 2896 2929 2937 2940 2941 2950 2959 2999 3000 3001 3007 3027 3036 3041 3048 3049 3050 3055 3107", "to_the_nearest_spectators_Å": ["H3–O(l) 2.53", "H14–O(l) 2.64", "H4–O(l) 2.65"], "structure_Å": "Ru1 0.00 0.00 3.00; C2 1.74 -3.60 2.48; H3 2.76 -3.90 2.73; H4 1.31 -4.41 1.81; H5 1.07 -3.67 3.35; C6 1.66 -2.19 1.97; O7 0.39 -1.70 1.95; C8 2.80 -1.33 2.11; H9 3.71 -1.79 2.52; C10 2.80 0.11 2.01; C11 4.02 0.85 2.46; H12 4.73 0.18 2.97; H13 3.72 1.70 3.09; H14 4.71 1.40 1.69; O15 1.65 0.84 2.04; C16 0.52 3.67 5.05; H17 -0.53 3.92 5.24; H18 0.81 4.20 4.13; H19 1.15 4.00 5.88; C20 0.65 2.19 4.79; O21 -0.23 1.71 4.00; C22 1.69 1.45 5.38; H23 2.33 1.97 6.09; C24 1.92 0.08 5.21; C25 2.95 -0.63 6.05; H26 2.46 -1.38 6.68; H27 3.51 0.06 6.69; H28 3.65 -1.18 5.40; O29 1.31 -0.69 4.37; C30 -3.41 1.32 3.15; H31 -3.29 2.39 2.96; H32 -2.86 1.06 4.07; H33 -4.47 1.09 3.29; C34 -2.83 0.50 2.01; O35 -1.46 0.83 1.85; C36 -3.03 -0.99 2.09; H37 -4.10 -1.24 2.16; C38 -2.35 -1.71 3.15; C39 -2.83 -3.08 3.54; H40 -2.08 -3.83 3.24; H41 -3.79 -3.33 3.06; H42 -2.94 -3.13 4.64; O43 -1.39 -1.24 3.83; Ru(s) 1.51 -3.81 -0.10; Ru(s) 2.85 -1.47 -0.05; Ru(s) 0.13 -1.49 -0.13; Ru(s) 4.21 0.89 -0.07; Ru(s) 1.51 0.90 -0.09; Ru(s) -3.81 0.90 0.05; Ru(s) -1.21 0.87 -0.14; Ru(s) -2.59 -1.50 -0.06; O(l) 4.08 -5.39 1.17; O(l) 4.28 3.96 1.22; O(l) -1.10 -5.31 1.17"}, "run_times": ["a search for a fragment's layers with the learned potential PET-MAD (137 atoms): 3,325 s on 16 vCPUs (AMD EPYC).", "anneals by molecular dynamics, and relaxations with a learned potential, and not DFT (108 atoms): 91 s on one shared H100.", "relaxations with a learned potential, and not DFT, 2 runs (108 to 151 atoms): 1 to 2 s each on one shared H100.", "rev-vdW-DF2 relaxation of a slab in our DFT code, 8 runs (108 to 151 atoms): 76 to 2,799 s each on 16 vCPUs (AMD EPYC, Intel Xeon).", "rev-vdW-DF2 single point on a slab in our DFT code, with a search for lower electronic states, 3 runs (108 atoms): 52 to 947 s each on 16 vCPUs (AMD EPYC).", "a search for a fragment's poses with the learned potential PET-MAD (143 atoms): 813 s on 16 vCPUs (AMD EPYC).", "a search for a fragment's poses among spectators with the learned potential PET-MAD, 2 runs (151 atoms): 675 to 797 s each on 16 vCPUs (AMD EPYC).", "a run of our DFT code that needed more memory, 3 runs (151 atoms): 2,968 to 6,380 s each on 16 vCPUs (AMD EPYC, Intel Xeon).", "rev-vdW-DF2 relaxation of a slab in our DFT code, 3 runs (151 atoms): 1,590 to 5,635 s each on 32 vCPUs (AMD EPYC, Intel Xeon).", "r²SCAN+rVV10 single point on a slab in our DFT code, with a search for lower electronic states (108 atoms): 353 s on 16 vCPUs (AMD EPYC).", "optB88-vdW single point on a slab in our DFT code, with a search for lower electronic states (108 atoms): 98 s on 16 vCPUs (AMD EPYC).", "RPBE single point on a slab in our DFT code, with a search for lower electronic states (108 atoms): 116 s on 16 vCPUs (AMD EPYC).", "rev-vdW-DF2 single point on a slab in our DFT code, with a search for lower electronic states (151 atoms): 625 s on 32 vCPUs (AMD EPYC).", "rev-vdW-DF2 force constants of an adsorbate by finite differences in our DFT code, 8 runs (151 atoms): 2,803 to 9,864 s each on 16 vCPUs (AMD EPYC, Intel Xeon).", "r²SCAN+rVV10 single point on a slab in our DFT code, with a search for lower electronic states (151 atoms): 1,582 s on 32 vCPUs (AMD EPYC).", "optB88-vdW single point on a slab in our DFT code, with a search for lower electronic states (151 atoms): 1,926 s on 32 vCPUs (Intel Xeon).", "RPBE single point on a slab in our DFT code, with a search for lower electronic states (151 atoms): 488 s on 32 vCPUs (AMD EPYC)."]}